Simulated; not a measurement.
{"formula": "Ag3SbSe4", "space_group": "Pmn2_1", "property": "point defect", "of": {"defect": "Sb vacancy"}, "method": {"name": "r²SCAN+rVV10 supercell at one k-point, searched from several starting structures in PBEsol, corrected for its size, and set against HSE06's band edges", "program": "VASP 6.6.1, with our DFT code for the band edges and the permittivity, and pydefect 0.10.1 for the correction"}, "notes": ["The remaining notes are on the crystal's structure and ground state.", "r²SCAN+rVV10 puts Cu's and Ag's filled d levels too high, so such a compound's gap is typically 0.6 to 1.1 eV too narrow, and can close."], "caution": "Some of these results are doubtful; see the notes after them.", "structure": {"cell": {"a": 8.137, "b": 7.531, "c": 6.805}, "sites": [["Ag", "2a", 0, 0.1641, 0], ["Ag", "4b", 0.203, 0.2804, 0.3669], ["Sb", "2a", 0, 0.8039, 0.3981], ["Se", "2a", 0, 0.0964, 0.5783], ["Se", "2a", 0, 0.8192, 0.0285], ["Se", "4b", 0.2454, 0.6238, 0.5025]], "relaxed_in": "r²SCAN+rVV10", "starting_structure": "a guess, made by putting other elements into another crystal's structure, and relaxing or resizing it with learned potentials"}, "values": {"stable_charges": null, "transition_levels": null, "formation_energy_with_fermi_level_at_valence_band_top_eV": null, "formation_energy_with_fermi_level_in_mid_gap_eV": null}, "ground_state": {"method": "r²SCAN+rVV10", "program": "our DFT code", "energy_above_hull_meV_per_atom": 46, "magnetic_order": "none"}, "notes_on_the_results": {"notes": ["Charges from +1 to −5 were calculated, in a supercell of 48 atoms whose images lie 10.2 Å apart. There, at one mean-value k-point, away from Γ, VASP relaxed 23 defect structures with PBEsol, and then, with r²SCAN+rVV10, the best at each charge that the defect held. A relaxation stops, often at its first step in the second functional, once it is predicted to gain under 4 meV more in the first or 8 meV in the second, and that gain is counted. One that runs out of steps may have up to 50 meV left. The size correction (after Kumagai and Oba) uses a static permittivity of 11.6 to 12.3 by axis, from our DFT code's perturbation theory with r²SCAN. That functional gives this crystal a direct gap of only 0.37 eV, so the permittivity is a rough one, from a coarse k-mesh that avoids the points of high symmetry.", "The band edges are HSE06's, by our DFT code, 0.9 eV apart. Aligned by the mean electrostatic potential, HSE06's valence-band top lies 0.34 eV below r²SCAN+rVV10's, and its conduction-band bottom 0.21 eV above r²SCAN+rVV10's, whose gap is 0.32 eV with the supercell's settings. These values leave out spin–orbit coupling, which hardly changes the ground state's gap. Unless it is said below, a deep level stays put while those edges move, so its depth changes by that edge's shift.", "The defect's levels aren't settled, since at a charge of 0, −1, −3 and −5 the whole cell rearranged. Started from the same rearrangement, the perfect supercell gains nothing that matters in PBEsol, so the rearrangement is the defect's own, and reaches too far for this cell.", "The study goes on without counting those runs of the defect, so none of the numbers below is settled. That leaves no calculated state at a charge of 0, −1, −3 and −5, though one there may be stable. It may lie far lower, so any formation energy below may be far too high, and any charge beyond those that were calculated is a guess. As the Fermi level rises through the gap, the defect's charge goes from +1 to 0. (+1/0) isn't settled: at a charge of 0, a state that holds its electron may be missing. It isn't known whether the defect can turn negative.", "At a charge of +1, one Se atom nearby moves 2.4 Å, into the empty site, and then has 3 Se at 2.38 to 2.42 Å.", "Formation energy, not settled: 1.21 eV with the Fermi level in mid-gap (0.77 eV at the valence-band top and 1.63 eV or less at the conduction-band bottom), under the conditions of growth that favour the defect most, with a chemical potential, counted from the element at 0 K, of −0.66 eV for Sb, in equilibrium with solid AgSe₂ (structure by analogy) and solid AgSbSe₂ (structure by analogy). These energies put the crystal 46 meV per atom above its competing phases of other formulas, so it is taken as level with them, which narrows the chemical potentials' range or fixes them.", "At a charge of +1, 0, −1, −3 and −5 at least one starting structure didn't settle, or rearranged the whole cell, and is left out. At a charge of −3 or above, the vacancy's holes can bond the anions around it in many ways. So further starting structures brought those anions together, or moved one towards the empty site. The most promising new structures, if any, were also relaxed in r²SCAN+rVV10, and count where it finds them clearly lower. A still lower one isn't ruled out.", "These further numbers aren't settled. States at a charge of −1, −3 and −5 aren't counted, since the whole cell rearranged. If they are counted, then by r²SCAN+rVV10's own states, at +1, −1, −3 and −5, (+1/−1) lies 0.12 eV below the conduction-band bottom, (−1/−5) lies 0.03 eV below the conduction-band bottom and the uncounted state at a charge of −3 misses being stable by 0.67 eV. With a calculated band mass of 0.15 free-electron masses, a hydrogen-like model would bind the electron at a charge of 0 by roughly 0.015 eV.", "At a charge of +1 it has in effect become Se on Sb's site beside a vacancy of Se. No barrier to that change was calculated, so a plain vacancy may persist, with other levels. Only the nearest neighbours are listed, so longer bonds may be left out.", "The test by which the rearrangement is called the defect's own counts from a perfect supercell that had already rearranged with no defect. By PBEsol, that cell's atoms had moved by 0.26 Å in the root mean square, and it had fallen by 0.39 eV (8 meV per atom). So at the search's rough settings the crystal itself isn't stable, and the rearrangement may not be the defect's own.", "The remaining notes are on the crystal's structure and ground state.", "The crystal's relaxation moved far from the starting structure.", "The ground state's band edges weren't searched for again with spin–orbit coupling, so its gap with that may be too wide."], "on_the_method": {"known_error": "This sort of defect wasn't checked systematically, but donors' levels deeper than 0.1 eV were 0.4 eV from measured ones on average, and anion vacancies' 0.6 eV; formation energies were 0.5 eV off for Schottky and Frenkel pairs, nearly all in halides, and a like calculation of neutral oxygen vacancies was 0.8 eV off."}}, "run_times": {"this_property": ["Our DFT code, r²SCAN single point, 2 runs (16 atoms): 21 s (24 k-points) and 41 s (96 k-points) on 4 vCPUs (AMD EPYC).", "Our DFT code, r²SCAN single point with band energies (16 atoms, 54 k-points, bands at 63 k-points): 28 s on 16 vCPUs (AMD EPYC).", "Our DFT code, r²SCAN single point with band energies, 2 runs (16 atoms, 54 k-points): 34 s (bands at 9 k-points) and 35 s (bands at 7 k-points) on 4 vCPUs (AMD EPYC).", "Our DFT code, HSE06 single point with band energies (16 atoms, 36 k-points, bands at 2 k-points): 5.0 min on 16 vCPUs (AMD EPYC).", "Our DFT code, HSE06 single point (16 atoms, 36 k-points): 5.2 min on 16 vCPUs (AMD EPYC).", "Our DFT code, r²SCAN single point with band energies (16 atoms, 54 k-points, bands at 4 k-points): 24 s on 4 vCPUs (AMD EPYC).", "Our DFT code, r²SCAN DFPT permittivity and Born charges with their ground state (16 atoms, 24 k-points): 6.6 min on 16 vCPUs (AMD EPYC).", "Our DFT code, r²SCAN DFPT Γ-point phonons with their ground state (16 atoms, 24 k-points): 52 min on 16 vCPUs (AMD EPYC).", "pydefect, finite-size charge corrections, 27 runs: 2 to 5 s each on 4 vCPUs, summing to 70 s.", "Its runs, timed or not, include those on the perfect crystal, and any on an element, but not those behind its hull of competing phases."]}}